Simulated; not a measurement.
{"formula": "NaZnF3", "space_group": "Cmcm", "property": "refractive index and optical absorption", "method": {"name": "r²SCAN by independent particles, moved to HSE06's gap, without excitons, local fields, phonons or spin–orbit coupling", "program": "dft", "known_error": "In our tests on 54 crystals with direct gaps over 1.2 eV, it missed the refractive index measured below the gap by 3% on average, while Abbe numbers were about a quarter too high, and absorption near the edge was often only half the measured."}, "notes": ["The onsets rest on HSE06's gap, which is too narrow in such halides, and leave out excitons, which lower a real edge and so take back part of that error. In our tests on five, that gap lay from 1.5 eV under the measured edge of absorption to 0.3 above it.", "The remaining notes are on the crystal's structure and ground state.", "The gap of a halide in r²SCAN is typically 25 to 35% too narrow, by our tests."], "values": {"refractive_index_at_long_wavelengths": 1.45, "electronic_permittivity": 2.09, "refractive_index_at_589_nm": 1.45, "refractive_index_at_589_nm_by_polarisation": {"along a": 1.46, "along b": 1.45, "along c": 1.45}, "birefringence_at_long_wavelengths": 0.013, "birefringence_at_589_nm": 0.013, "abbe_number": 94, "onset_of_direct_absorption_at_1_per_μm_eV": 7.85, "onset_above_band_gap_eV": 1.09, "onset_of_direct_absorption_at_10_per_μm_eV": 8.4, "direct_absorption_at_589_nm_per_μm": 0, "efficiency_of_an_ideal_solar_cell_0.5_μm_thick_by_direct_absorption_percent": 0.0}, "measured": ["Measured on NaZnF3 (Pnma): refractive index 1.44 (powder, at 589 nm, grain immersion in white light)."], "structure": {"cell": {"a": 3.034, "b": 10.03, "c": 7.408}, "sites": [["Na", "4c", 0, 0.2541, 0.25], ["Zn", "4a", 0, 0, 0], ["F", "4c", 0, 0.9229, 0.25], ["F", "8f", 0, 0.3697, 0.5598]], "relaxed_in": "r²SCAN", "starting_structure": "a calculated one from the Materials Cloud three-dimensional crystals database, as copied in the data set Massive Atomic Diversity"}, "ground_state": {"method": "r²SCAN", "program": "dft", "energy_above_hull_meV_per_atom": 13, "magnetic_order": "none"}, "notes_on_the_results": {"notes": ["Every transition is moved up by 1.75 eV, which makes the least direct gap 6.98 eV, as in HSE06. The band gap in HSE06 is 6.76 eV, and without phonons nothing is absorbed between the two.", "The transition across r²SCAN's least direct gap, at Γ, is forbidden or nearly so: its Kane energy 2|p|²/m is under 0.01 eV. The first transition at that point whose mean Kane energy is 1 eV or more lies 1.04 eV higher.", "Direct absorption that is under 1 per μm, but can still matter in a thick piece, begins at the least direct gap of 6.98 eV.", "Some polarisation reaches 1 per μm at 7.81 eV, and at 7.95 eV all of them do, a spread of 0.14 eV. By axis, it is first reached at 7.95 eV along a, 7.88 eV along b and 7.81 eV along c.", "Up to 14 eV, the mean ε₂, smoothed, has a peak of 1.2 at 11.8 eV.", "The remaining notes are on the crystal's structure and ground state.", "The crystal lies 13 meV per atom above another structure of this formula, a measured one (COD 1546378) in space group Pnma."]}, "run_times": {"this_property": ["HSE06 single point with band energies (10 atoms, 48 k-points, bands at 1 k-point): 13 s on 16 vCPUs (AMD EPYC).", "r²SCAN single point with independent-particle optics, 2 runs (10 atoms, 144 k-points): 10 s (1 k-point for the optics, 18 empty bands) and 1.8 min (27 empty bands) on 4 vCPUs (AMD EPYC).", "Together these used 11 vCPU-minutes."]}}